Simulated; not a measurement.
{"formula": "CdSn2O2Br2", "space_group": "C2/m", "property": "effective masses", "method": {"name": "r²SCAN+rVV10 without spin–orbit coupling or phonons, as the bare bands' conductivity masses, averaged over each edge's carriers at 300 K", "program": "The DFT code and BoltzTraP2 26.3.1", "known_error": "In our tests against HSE06 with spin–orbit coupling, r²SCAN's mean masses were 8% off for the electrons of 12 semiconductors and 13% off for the holes of nine, which were mostly too light."}, "notes": ["The layers lie in the ab plane.", "A carrier's mass is the harmonic mean over directions.", "The distance to the next band is the least at one k-point, among the states within 0.1 eV of the edge.", "Coordinates of k are in the reciprocal axes of the conventional cell.", "The remaining notes are on the crystal's structure and ground state.", "The gap of an oxide of Zn, Cd, In or tetravalent Sn in r²SCAN+rVV10 is often half the real one."], "values": {"electron_mass_mₑ": 0.47, "electron_masses_by_direction_mₑ": {"at 12° from a": 0.3, "along b": 0.42, "at 12° from the normal to the ab plane": 1.5}, "electron_mass_within_layers_mₑ": 0.36, "electron_density_of_states_mass_mₑ": 0.78, "effective_density_of_conduction_states_at_300_K_per_cm3": 1.7e+19, "conduction_bottom_at": "near k = (0.92, 0, −0.57)", "distance_to_the_next_conduction_band_eV": 0.42, "hole_mass_mₑ": 1.3, "hole_masses_by_direction_mₑ": {"at 13° from a": 0.7, "at 13° from the normal to the ab plane": 1.8, "along b": 3.1}, "hole_mass_within_layers_mₑ": 1.2, "hole_density_of_states_mass_mₑ": 4.0, "effective_density_of_valence_states_at_300_K_per_cm3": 2e+20, "valence_top_at": "near k = (0.9, 0.19, −0.3)", "distance_to_the_next_valence_band_eV": 0.51}, "structure": {"cell": {"a": 12.568, "b": 3.725, "c": 8.279, "beta": 125.89}, "sites": [["Cd", "2a", 0, 0, 0], ["Sn", "4i", 0.1822, 0, 0.784], ["O", "4i", 0.2011, 0, 0.0604], ["Br", "4i", 0.4179, 0, 0.7029]], "relaxed_in": "r²SCAN+rVV10", "starting_structure": "a calculated one, made by putting other elements into a structure from the Materials Project or the Crystallography Open Database and relaxing it with the learned potential PET-OMat"}, "ground_state": {"method": "r²SCAN+rVV10", "program": "dft", "energy_above_hull_meV_per_atom": 62, "magnetic_order": "none"}, "run_times": {"this_property": ["r²SCAN+rVV10 single point with band energies, 2 runs (7 atoms, 60 k-points): 8 s (bands at 2 k-points) and 18 s (bands at 104 k-points) on 4 vCPUs (Intel Xeon).", "r²SCAN+rVV10 single point with band energies, 4 runs (7 atoms, 60 k-points): from 7 s (bands at 249 k-points) to 12 s (bands at 320 k-points) on 16 vCPUs (Intel Xeon), summing to 37 s.", "BoltzTraP2, band interpolation and Boltzmann transport (7 atoms, 3 bands, 589 irreducible k-points): 8 s on 4 vCPUs (AMD EPYC).", "Together these used 12 vCPU-minutes."]}}